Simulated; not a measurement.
{"formula": "CdZnSe2", "space_group": "P-4m2", "property": "point defect", "of": {"defect": "Zn on Cd's site"}, "method": {"name": "HSE06 supercell at one k-point, with the atoms held where r²SCAN+rVV10 left them after a search in PBEsol, and corrected for its size", "program": "VASP 6.6.1, with our DFT code for the band gap and the permittivities, and pydefect 0.10.1 for the correction", "known_error": "This sort of defect wasn't checked systematically, but donors' levels deeper than 0.1 eV were 0.3 eV from measured ones on average, and anion vacancies' 0.5 eV."}, "notes": ["Charges from +2 to −2 were calculated, in a supercell of 48 atoms whose images lie 11.0 Å apart. There, at one mean-value k-point, away from Γ, VASP relaxed 14 defect structures with PBEsol, and then, with r²SCAN+rVV10, the best at each charge that the defect held. A relaxation stops, often at its first step in the second functional, once it is predicted to gain under 4 meV more in the first or 8 meV in the second, and that gain is counted. One that runs out of steps may have up to 50 meV left. The size correction (after Kumagai and Oba) uses a static permittivity of 9.6 to 9.8 by axis.", "VASP then ran HSE06 on one of the defect's structures and on the perfect cell, with the atoms held. Those are the states that were stable in r²SCAN or might become so, and the hybrid hasn't tested any other charge. The valence-band top is the perfect cell's highest level, moved by r²SCAN's step from its k-point to the true top, and the gap of 1.8 eV is HSE06's by our DFT code.", "An electron that might trap itself beside it wasn't sought. Only the nearest neighbours are listed, so longer bonds may be left out.", "The remaining notes are on the crystal's structure and ground state.", "The gap in r²SCAN+rVV10 is typically 20 to 30% too narrow, by our tests."], "structure": {"cell": {"a": 4.125, "c": 5.939}, "sites": [["Cd", "1a", 0, 0, 0], ["Zn", "1c", 0.5, 0.5, 0.5], ["Se", "2g", 0, 0.5, 0.2739]], "relaxed_in": "r²SCAN+rVV10", "starting_structure": "a calculated one from the Materials Project"}, "values": {"host_band_gap_eV": 1.84, "stable_charges": [0], "transition_levels": []}, "ground_state": {"method": "r²SCAN+rVV10", "program": "our DFT code", "energy_above_hull_meV_per_atom": 14, "magnetic_order": "none"}, "notes_on_the_results": {"notes": ["The defect is neutral at every Fermi level, with no level found in the gap. No positive state was found to be stable in the gap. No negative state was found to be stable in the gap.", "Counting from the valence-band top, the study from r²SCAN+rVV10's energies, in the same gap, has no level in the gap.", "At a charge of 0, it has 4 Se at 2.47 Å, where Cd had 4 Se at 2.63 Å.", "The remaining notes are on the crystal's structure and ground state.", "Another structure of this formula, one built by analogy in space group I-42d, lies 10 meV per atom below the crystal."]}, "run_times": {"this_property": ["Our DFT code, r²SCAN single point, 2 runs (4 atoms): 8 s (96 k-points) and 8 s (392 k-points) on 4 vCPUs (AMD EPYC).", "Our DFT code, r²SCAN single point with band energies, 3 runs (4 atoms): from 6 s (96 k-points, bands at 3 k-points) to 13 s (245 k-points, bands at 4 k-points) on 4 vCPUs, summing to 28 s.", "Our DFT code, HSE06 single point (4 atoms, 245 k-points): 20 s on 16 vCPUs (AMD EPYC).", "Our DFT code, r²SCAN DFPT Γ-point phonons, permittivity and Born charges with their ground state (4 atoms, 216 k-points, 1,000-point k-mesh for the density and further k-points of its own for the field's response): 3.3 min on 4 vCPUs (Intel Xeon).", "pydefect, finite-size charge corrections, 14 runs: 2 to 3 s each on 4 vCPUs (AMD EPYC), summing to 35 s.", "Its runs, timed or not, include those on the perfect crystal, and the semilocal search for the defect's structures."]}}